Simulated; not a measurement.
{"step": "SiH2OCH(CH2N(CH3)2)(CH3)* → SiHOCH(CH2N(CH3)2)(CH3)* + H*", "face": "δ-Ni₂Si(100)", "about": "Part of a network of reactions for the thermal atomic layer deposition of Ni2Si on itself. The slab was cut from the crystal at rev-vdW-DF2's lattice (a = 5.016, b = 3.715, c = 7.040 Å), and is 6.9 Å thick, with its lowest 44% of atoms held and Ni outermost. In rev-vdW-DF2 it had the lowest surface energy, by only 1 to 3%, of 57 endings of 9 low-index faces that aren't polar, each in its smallest cell, at chemical potentials midway between those of the film's equilibria with its two neighbouring solids. In rev-vdW-DF2's tests of this slab with Cl, CO and an adatom, a finer k-mesh than the energies' moved an energy of adsorption by up to 0.007 eV (0.5%), a wider cell (where the site was the same) by 0.009 eV (0.7%), and more held layers by 0.07 eV (5.0%), where the percentages are of those energies' mean size. The film is taken to be this form of the crystal, though it may grow in another, or be amorphous.", "method": "Plane-wave PAW DFT in our DFT code. rev-vdW-DF2 made the structures and vibrations, from starts that learned potentials proposed, and r²SCAN+rVV10, optB88-vdW and RPBE are single points on those structures. optB88-vdW is close kin to rev-vdW-DF2, so their agreement shows little, and RPBE has no dispersion, so it binds large fragments too weakly. A star marks what is adsorbed. Each fragment is alone in its cell on a clean face, where a film that grows is crowded and rough. Energies are electronic, with no zero-point energy unless they say so. The slab is Ni48Si24, with its lowest 32 atoms held, in a cell of 1.05 nm² by 25 Å, with a dipole correction. Its k-mesh is 2×2 shifted for structures and 3×3 for energies, which are extrapolated from a Gaussian smearing of 0.2 eV. Each energy had a search for lower electronic states. rev-vdW-DF2's also tested for a magnet, and the other methods have spin only where it found one. Wavenumbers are with the slab held still, so by the reduced mass the stretch of a bond to one of its atoms is too low, by up to about half where that atom is much the lighter. Reactants and products are each at their lowest found, and apart, from runs that aren't among those timed here. Atoms count as bonded within 1.22 times the sum of their covalent radii plus 0.1 Å, and hollows of different stacking aren't told apart.", "search": "The learned potential PET-MAD began 18 scans and 40 guesses with the bonds half made, and refined the lowest, which it also tried at 24 other places. Another learned potential climbed from 32 copies of the lowest tops. DFT tried 3 of the lowest paths, and a lower one may exist. Moves between sites and conformers are taken to be faster than the step. One calculator jumped between all these structures, which is the likely cause of any warning on its trajectory's energy.", "known_errors": ["Against 15 barriers of small molecules on Ru, Rh, Ir and NiAl, derived from measurements (three are those of functionals that match molecular beams, one of them RPBE), the mean absolute error was 0.41 eV (46% of the mean size) in rev-vdW-DF2, 0.50 (55%) in r²SCAN+rVV10, 0.35 (39%) in optB88-vdW and 0.16 (18%) in RPBE. On average rev-vdW-DF2 put the 7 from the gas 0.56 eV (77%) too low, the 5 splittings on the surface 0.29 eV (31%) too low and the 3 recombinations 0.28 eV (22%) too high. In rev-vdW-DF2, 29 differences between them of over 0.2 eV (0.87 on average) were 58% off, and 86% had the right sign. So rev-vdW-DF2 missed our pass mark (0.2 eV and 25%, with differences under 50% off and 85% right in sign). RPBE met it. Trends between faces are barely tested. No measured case had a halogen, a precursor or a large ligand, or was on Mo or a silicide.", "A random 162 steps were searched again on PET-MAD alone, about three times as hard and from another seed. In rev-vdW-DF2 its top was over 0.1 eV lower (about 14% of a typical barrier) in 24, and that much higher in 11. Only 10 of the lower ones were converged saddles that lead to the products, and those were at most 0.5 eV lower.", "As a test of the program alone, VASP made r²SCAN+rVV10 single points on the same structures for 1099 steps of smaller fragments without spin. Its barriers differed from our DFT code's by a mean 0.004 eV (0.6% of their mean size), and by at most 0.03."], "outcome": "The top is a saddle that was converged on DFT's forces, with a negative curvature along its mode. DFT relaxations from its two sides gave the structures before and after it. Those could stop at 0.05 eV/Å, so either may be a shelf and no true minimum.", "top_above_the_reactants_eV": {"rev-vdW-DF2": 0.32, "r²SCAN+rVV10": 0.32, "optB88-vdW": 0.43, "RPBE": 0.43, "range": "0.11 eV, 29% of their mean size (0.11 eV without RPBE)"}, "reaction_energy_eV": {"rev-vdW-DF2": 0.31, "r²SCAN+rVV10": 0.41, "optB88-vdW": 0.32, "RPBE": 0.27, "range": "0.14 eV, 43% of their mean size (0.10 eV without RPBE)", "signs": "agree"}, "rates": {"about": "By transition-state theory, at kT/h over the highest in free energy of the top and the two sides, with no tunnelling, diffusion or count of equivalent paths. Where two fragments meet, a constant is per site, and is to be multiplied by both coverages. The adsorbate's atoms vibrate harmonically on a rigid slab, with imaginary modes and those under 50 cm⁻¹ raised to that, which understates the entropy of what is loosely bound.", "°C": [200, 300, 400], "forward": {"rev-vdW-DF2_zero_point_change_to_the_top_eV": -0.08, "rev-vdW-DF2_prefactor_over_the_top_at_300_°C_per_s": "7.1e+12", "log10_rate_constant_per_s": {"rev-vdW-DF2": [10.3, 10.8, 11.1], "r²SCAN+rVV10": [9.4, 10.2, 10.8], "optB88-vdW": [9.1, 9.8, 10.3], "RPBE": [9.1, 9.8, 10.3], "range": [1.2, 1.0, 0.8], "range_without_RPBE": [1.2, 1.0, 0.8]}}, "backward": {"rev-vdW-DF2_zero_point_change_to_the_top_eV": -0.04, "rev-vdW-DF2_prefactor_over_the_top_at_300_°C_per_s": "3.4e+12", "log10_rate_constant_per_s": {"rev-vdW-DF2": [12.8, 12.8, 12.8], "r²SCAN+rVV10": [13.0, 13.1, 13.1], "optB88-vdW": [11.7, 11.9, 12.0], "RPBE": [11.2, 11.4, 11.6], "range": [1.8, 1.7, 1.5], "range_without_RPBE": [1.3, 1.2, 1.1]}}}, "in_rev-vdW-DF2": {"apart": {"SiH2OCH(CH2N(CH3)2)(CH3)*": "N to 1 Ni; Si to 2 Ni; H to 1 Ni", "SiHOCH(CH2N(CH3)2)(CH3)*": "N to 1 Ni; Si to 2 Ni", "H*": "H to 2 Ni"}, "along_the_path": {"before": {"eV_against_the_top_on_the_structures_mesh": -0.27, "parting_Si20–H21_Å": 1.68, "bonded": "N to 1 Ni; Si to 3 Ni and 1 Si; H to 1 Ni (×2)"}, "top": {"eV_against_the_top_on_the_structures_mesh": 0.0, "parting_Si20–H21_Å": 2.35, "bonded": "N to 1 Ni; Si to 3 Ni; H to 1 Ni (×2)"}, "after": {"eV_against_the_top_on_the_structures_mesh": -0.1, "parting_Si20–H21_Å": 2.82, "bonded": "N to 1 Ni; Si to 3 Ni; H to 2 Ni; H to 1 Ni"}}, "at_the_top": {"bonds_to_the_slab_Å": {"N10–Ni(s)": [2.1], "Si20–Ni(s)": [2.19, 2.23, 2.42], "H21–Ni(s)": [1.53], "H22–Ni(s)": [1.64]}, "own_bonds_Å": {"C1–C5": 1.52, "C5–C7": 1.52, "C7–N10": 1.5, "N10–C11": 1.49, "N10–C15": 1.49, "C5–O19": 1.44, "O19–Si20": 1.66, "Si20–H22": 1.66}, "bader_charge_e": 0.21, "bader_charges_e": {"C1": 0.02, "C5": 0.47, "C7": 0.29, "N10": -0.91, "C11": 0.28, "C15": 0.28, "O19": -1.35, "Si20": 1.64}, "work_function_eV": {"clean": 4.95, "with_it": 3.99}, "d_band_centre_of_the_bonded_atoms_when_clean_eV": -1.55, "largest_move_of_a_slab_atom_Å": 0.61, "wavenumbers_cm-1": "493i 65 77 89 108 158 165 189 225 231 246 255 290 320 338 338 368 387 428 461 502 534 579 707 827 874 904 938 970 986 1027 1077 1091 1099 1132 1136 1169 1201 1267 1290 1351 1354 1365 1376 1398 1410 1413 1429 1434 1439 1443 1449 1500 1724 2810 2845 2881 2892 2899 2939 2973 2993 3013 3015 3028 3074", "structure_Å": "C1 0.00 0.00 3.10; H2 1.03 0.03 2.70; H3 0.01 0.35 4.14; H4 -0.34 -1.05 3.06; C5 -0.90 0.88 2.24; H6 -0.89 0.50 1.20; C7 -2.34 0.82 2.74; H8 -2.63 -0.24 2.67; H9 -2.37 1.11 3.81; N10 -3.39 1.60 2.02; C11 -3.36 3.03 2.44; H12 -3.53 3.10 3.53; H13 -2.39 3.47 2.20; H14 -4.15 3.57 1.90; C15 -4.69 1.05 2.49; H16 -5.52 1.67 2.13; H17 -4.82 0.01 2.12; H18 -4.72 1.03 3.60; O19 -0.41 2.24 2.25; Si20 0.54 2.91 1.06; H21 2.88 3.17 1.18; H22 0.34 4.49 1.54; Ni(s) -3.37 1.50 -0.08; Ni(s) 0.34 2.68 -1.34; Ni(s) 2.38 2.24 0.08; Ni(s) -0.24 4.73 0.02"}}, "notes": ["In r²SCAN+rVV10 the top lies below the reactants or the products, so the barrier is only the rise to the higher of those."], "run_times": ["a search for a fragment's poses with the learned potential PET-MAD (94 atoms): 792 s on 16 vCPUs (Intel Xeon).", "a search for a step's saddles with the learned potential PET-MAD (94 atoms): 894 s on 16 vCPUs (Intel Xeon).", "rev-vdW-DF2 search for a saddle and its ends in our DFT code, with the learned potential PET-MAD choosing the steps, 2 runs (94 atoms): 348 to 1,489 s each on 16 vCPUs (AMD EPYC, Intel Xeon).", "rev-vdW-DF2 relaxation of a slab in our DFT code (72 atoms): 23 s on 16 vCPUs (AMD EPYC).", "rev-vdW-DF2 single point on a slab in our DFT code, with a search for lower electronic states, 3 runs (72 to 94 atoms): 17 to 551 s each on 16 vCPUs (AMD EPYC, Intel Xeon).", "r²SCAN+rVV10 single point on a slab in our DFT code, with a search for lower electronic states, 2 runs (72 to 94 atoms): 100 to 155 s each on 16 vCPUs (AMD EPYC).", "optB88-vdW single point on a slab in our DFT code, with a search for lower electronic states, 2 runs (72 to 94 atoms): 37 to 67 s each on 16 vCPUs (AMD EPYC, Intel Xeon).", "RPBE single point on a slab in our DFT code, with a search for lower electronic states, 2 runs (72 to 94 atoms): 30 to 63 s each on 16 vCPUs (AMD EPYC, Intel Xeon).", "searches for saddles and their ends with a learned potential, and not DFT (94 atoms): 28 s on one shared H100.", "rev-vdW-DF2 force constants of an adsorbate by finite differences in our DFT code, 4 runs (94 atoms): 481 to 983 s each on 16 vCPUs (AMD EPYC, Intel Xeon)."]}